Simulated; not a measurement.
{"formula": "Cu9In4", "space_group": "P-43m", "property": "dilute substitutional solute", "of": {"solute": "Al"}, "method": {"name": "r²SCAN supercell, relaxed in a fixed cell and corrected for its strain", "program": "dft", "known_error": "In pure non-magnetic metals, plain r²SCAN missed 22 measured heats of solution by 0.13 eV on average and up to 0.5, 32 changes of volume by 0.6 Å³ and up to 3.8, with transition metals' the worst, and 18 bindings with a vacancy by 0.07 eV and up to 0.2, and all three heats at saturation were 0.3 to 0.7 eV too high; no compound was checked."}, "notes": ["An element's sites are numbered in the order in which the structure lists them."], "values": {"replaces": "In", "site": ["In", "4e", 0.6328, 0.6328, 0.6328], "heat_of_solution_from_its_element_eV": -0.71, "chemical_potential_of_the_replaced_atom_for_that_heat_from_its_element_eV": -0.12, "heat_of_solution_at_saturation_eV": 0.09, "change_of_volume_Å3_per_solute_atom": -6.0}, "structure": {"cell": {"a": 9.093}, "sites": [["Cu", "4e", 0.0975, 0.0975, 0.0975], ["Cu", "4e", 0.3343, 0.3343, 0.3343], ["Cu", "4e", 0.8305, 0.8305, 0.8305], ["Cu", "6f", 0.3526, 0, 0], ["Cu", "6g", 0.1425, 0.5, 0.5], ["Cu", "12i", 0.1744, 0.1744, 0.5287], ["In", "4e", 0.6328, 0.6328, 0.6328], ["In", "12i", 0.3081, 0.3081, 0.0361]], "relaxed_in": "r²SCAN", "starting_structure": "a calculated one from the Materials Project"}, "ground_state": {"method": "r²SCAN", "program": "dft", "energy_above_hull_meV_per_atom": 16, "magnetic_order": "none"}, "notes_on_the_results": {"notes": ["One atom of Al took the place of one of In or Cu in a supercell of 104 atoms that repeats every 12.9 Å, and the atoms were relaxed in the fixed cell. Each of eight unlike sites was calculated.", "Its heat of solution on In1 is −0.71 eV, counted from fcc Al (space group Fm-3m), so dissolving it gives off heat. That is for the growth of the host that favours the solute most, with a chemical potential, counted from the element at 0 K, of −0.12 eV for In, in equilibrium with solid Cu₇In₃ from the Materials Project and solid Cu₁₀In₇ from the Materials Project. The heat would be −0.71 eV on In2, −0.56 eV on Cu1, −0.41 eV on Cu4, −0.02 eV on Cu3, 0.20 eV on Cu6, 0.41 eV on Cu5 and 0.42 eV on Cu2, in the growth that favours each. At saturation the heat on In1 is 0.09 eV, with chemical potentials, counted from the elements at 0 K, of −0.80 eV for Al and −0.12 eV for In, in equilibrium with solid Cu₇In₃ from the Materials Project, solid Cu₁₀In₇ from the Materials Project and solid Cu₅Al from Alexandria. That heat depends on how stable solid Cu₅Al really is, for which only a predicted structure was used. The higher the heat at saturation, the less dissolves.", "With the Al on In1, relaxing moves the nearest atoms: 10 Cu by between 0.56 Å inwards and 0.09 Å outwards. The Al ends 0.59 Å off the site, and as nearest neighbours has 9 Cu at 2.49 to 2.56 Å. By the cell's stress and the host's bulk modulus, each atom of Al would shrink the crystal by 6.0 Å³, or 41% of a mean atom's volume. This state has no moments, and no run started with one on the solute.", "On In2 the Al would change the volume by −5.6 Å³, and has 11 Cu at 2.46 to 2.91 Å. On Cu1 it would change the volume by +2.9 Å³, and has 9 Cu at 2.47 to 2.63 Å and 3 In at 2.93 Å. On Cu4 it would change the volume by +3.3 Å³, and has 9 Cu at 2.49 to 2.73 Å and 4 In at 2.97 Å. On Cu3 it would change the volume by +4.2 Å³, and has 9 Cu at 2.54 to 2.74 Å and 3 In at 2.71 Å.", "No site between the atoms was calculated. Each cell was relaxed again after the Al had been pushed 0.3 Å off its place, so that no symmetry could hold it. That gained no more than 0.02 eV. A lower form may still have been missed. Zero-point motion and the entropy of vibrations are left out."]}, "run_times": {"this_property": ["Choice of a supercell: 1 s on 16 vCPUs (AMD EPYC).", "r²SCAN single point, 21 runs: from 46 s (52 atoms, 250 k-points) to 18 min (104 atoms, 5×5×5 k-mesh) on 16 vCPUs, summing to 2.0 h.", "r²SCAN relaxation in a fixed cell, 24 runs (104 atoms, 16 k-points): from 40 s (4 steps) to 8.0 min (5 steps) on 16 vCPUs, summing to 69 min.", "Together these used 51 vCPU-hours.", "Its runs, timed or not, include those on the perfect crystal, but not any shared ones behind its elements' energies and its competing phases."]}}